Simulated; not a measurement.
{"formula": "Rb5H4Cl", "space_group": "Immm", "property": "orbital make-up of the electronic states", "method": {"name": "r²SCAN+rVV10, with Löwdin's projections of the states", "program": "our DFT code", "known_error": "In our tests on 61 crystals, our DFT code and VASP agreed within 0.05 eV on a centre and 1 point on a share nine times in ten, but another choice of orbitals often changes a share by 10 to 60% of itself, and typically moves a centre by 0.1 eV, or by 0.3 for an early metal's d and 0.7 for a metal's p."}, "notes": ["Our DFT code projects the states on free atoms' orbitals, made orthogonal by Löwdin's method, and our own script averages over energy, so counts and shares are approximate.", "A shell's centre is the mean energy of the middle 80% of its filled states, over all its element's atoms, and its marks are the means around their 10% and 90% points. Its count includes its share of the bonds, so a formally empty shell has one too.", "Energies are from the valence-band top, and states are counted down to −12 eV, or −17 for Rb 4p and Cl 3p. A shell may have gaps between its marks, so its centre is a mean and needn't be a level. Weight in a distant band can pull a mark far out, and the centre too.", "The shares of the highest filled and the lowest empty state are means over any states that are degenerate with them. Those within 0.3 eV can differ, since a flatter band nearby can outweigh that state.", "These states are calculated without spin–orbit coupling, which would split Rb 4p.", "The remaining notes are on the crystal's structure and ground state.", "The gap in r²SCAN+rVV10 is typically 20 to 30% too narrow, by our tests."], "caution": "Some of these results are doubtful; see the notes after them.", "values": {"filled_shells": {"Rb 4p": {"electrons_per_atom": 6.0, "centre_eV": -10.49, "lower_mark_eV": -10.7, "upper_mark_eV": -10.3}, "H 1s": {"electrons_per_atom": 1.6, "centre_eV": -0.41, "lower_mark_eV": -0.9, "upper_mark_eV": -0.2}, "Cl 3p": {"electrons_per_atom": 5.8, "centre_eV": -2.82, "lower_mark_eV": -3.0, "upper_mark_eV": -2.6}}, "shares_within_0.3_eV_of_the_valence_band_top_percent": {"H 1s": 88, "the rest": 11}, "shares_within_0.3_eV_of_the_conduction_band_bottom_percent": {"H 1s": 2, "Cl 3p": 1, "the rest": 97}, "shares_of_the_highest_filled_state_percent": {"H 1s": 95, "the rest": 5}, "shares_of_the_lowest_empty_state_percent": {"H 1s": 1, "the rest": 99}}, "structure": {"cell": {"a": 4.288, "b": 6.205, "c": 21.562}, "sites": [["Rb", "2a", 0, 0, 0], ["Rb", "4i", 0, 0, 0.1986], ["Rb", "4i", 0, 0, 0.3886], ["H", "4j", 0.5, 0, 0.1028], ["H", "4j", 0.5, 0, 0.2952], ["Cl", "2d", 0.5, 0, 0.5]], "relaxed_in": "r²SCAN+rVV10", "starting_structure": "a calculated one from the Alexandria database"}, "ground_state": {"method": "r²SCAN+rVV10", "program": "our DFT code", "energy_above_hull_meV_per_atom": 14, "magnetic_order": "none"}, "notes_on_the_results": {"notes": ["The highest energy at which Rb 4p holds most of the states is −10.21 eV, and the next band begins 7.05 eV above that.", "The rest of the states lies in shells that aren't named, such as most elements' outer s, or in no orbital, as between the atoms. At the conduction-band bottom it is so large that the named shells are a poor description. Most metals' empty p shells aren't projected on, so their neighbours' counts and shares take in part of that weight."]}, "run_times": {"this_property": ["Our DFT code, r²SCAN+rVV10 single point with density of states (10 atoms, 6×6×6 k-mesh, 13×13×13 k-mesh for the density of states): 24 s on 16 vCPUs (Intel Xeon)."]}}